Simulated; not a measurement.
{"material": "amorphous SiO₂/largely crystalline HfO₂ with an oxide layer of 75% Zr and 25% Ca", "family": "dipole layers between amorphous silica and largely crystalline hafnia", "design": {"dopant": "Zr", "codopant": "Ca", "share": 25}, "added_cations_1e14_per_cm2": {"Ca": 1.81, "Zr": 5.44}, "method": "Learned potentials made this structure. NEP89 quenched the two films, and PET-MAD relaxed them, and then, with every mass set to 25 u, melted the middle of the stack at 5000 K, held it at 3200 K for 4.5 ps, cooled it to 1400 K in 9 ps and then to 100 K, and relaxed it. r²SCAN at 500 eV (PAW, Γ point, dipole correction) then relaxed it for up to 12 steps, towards 0.12 eV/Å. Atoms tagged 0 stayed where the potentials put them, and those tagged 2 moved as one body. The undoped stacks' and crystalline oxides' values were calculated beforehand in the DFT code, with the same PAW files. A threshold shift is the vacuum step of a blank, which is the same stack with a layer of HfO₂, less this stack's.", "check_against_measurements": "This method missed its check: for six elements, differences between mean shifts were 0.32 V off, where 0.25 was allowed and predicting no change gives 0.44. That supports a large change's direction, and not its size. The other quantities are unchecked. No measured shift was compared for Ca. No measured shift was compared for Zr.", "limits": "There is no silicon channel, gate metal or fixed charge, and the layer was put at the interface by hand. The potentials have no explicit long-range electrostatics. PET-MAD's energies favour large dipoles more than r²SCAN's do, so it probably exaggerates differences between layers. The slab's free faces can set its gap. The melt's height is fixed by an assumed volume for each oxide, which the added thickness mostly repeats.", "note": "This is one small glass. Its step scatters from glass to glass by 0.6 to 1.2 V, depending on the layer, so only the mean of many is a prediction. A state's shares are as the DFT code divides it among the atoms, and another division would give other shares.", "zero_of_the_shifts": "The blank only adds HfO₂ to HfO₂, which should shift nothing, yet its vacuum step lies 0.26 ± 0.05 V from that of the stack with no layer, for an unknown cause. So the zero of these shifts is unsure by about that much, and those from the blank were mostly more negative than the measured ones.", "threshold_shift_of_all_cells_V": {"mean": -0.308, "standard_error": 0.065, "cells": 126, "mean_from_the_stack_with_no_layer": -0.053}, "r2SCAN": {"vacuum_step_hafnia_less_silica_eV": -1.171, "slab_gap_eV": 3.677, "highest_filled_state_shares": {"Si": 0.0, "O": 0.95, "Hf": 0.04, "Zr": 0.01, "Ca": 0.0}, "lowest_empty_state_shares": {"Si": 0.0, "O": 0.34, "Hf": 0.09, "Zr": 0.56, "Ca": 0.01}, "threshold_shift_V": -0.694, "largest_force_left_eV_per_angstrom": 0.086, "dopants": {"Ca": {"effective_coordination_number": 5.91, "oxygen_bond_angstrom": 2.415, "share_of_its_oxygens_on_Si": 0.69, "share_of_its_oxygens_on_Hf": 0.31}, "Zr": {"effective_coordination_number": 5.06, "oxygen_bond_angstrom": 2.087, "share_of_its_oxygens_on_Si": 0.43, "share_of_its_oxygens_on_Hf": 0.61}}, "Si_O_Si_bridges": 41, "oxygens_on_one_Si": 15, "O_O_bonds": 0}, "structure_from_the_learned_potentials": {"cell_angstrom": [10.5, 10.5, 29.0], "elements": "Si O O O O Si O Si O O O O O O O O Si O O O O Si Si O Si Si Si Si O O O O O O O O O Si O O O Si Si O O O Si O Si Si Si Si O O Si O O O O O O O Si Si O O Si Si O Si O O O O O O O Hf O O O O O O Hf Hf Hf Hf Hf Hf Hf O O Hf Hf Hf Hf Hf Hf Hf Hf Hf Hf O O O O O Hf O O O Hf O O Hf O O O O O O O O O O O O O Hf O O Hf O O O O O Hf O O O O O O O O Zr O Zr Zr O O O Ca O Ca O Zr Zr O O O Zr O O", "tags": "0000011001100101111111111000100010000001101111100111010010010100111111102211121211121211122221211111122122122111212211122212221222112222111221121111111111111111111111", "positions_angstrom": [[9.438, 1.567, 7.335], [3.667, 6.087, 7.494], [10.252, 8.343, 5.714], [7.912, 2.169, 7.488], [0.241, 3.894, 8.616], [0.244, 8.135, 12.204], [5.335, 1.698, 11.899], [0.986, 3.529, 7.243], [6.335, 0.138, 7.249], [7.876, 4.242, 12.949], [2.484, 2.654, 10.181], [3.45, 8.221, 9.018], [4.907, 9.695, 5.358], [2.846, 0.974, 14.78], [9.073, 8.654, 8.214], [9.958, 6.853, 12.86], [3.36, 7.791, 12.956], [6.262, 10.087, 10.635], [10.252, 3.243, 13.013], [8.86, 10.318, 10.58], [3.912, 0.544, 10.075], [4.87, 6.129, 10.957], [7.619, 9.373, 11.097], [0.001, 8.061, 10.577], [10.383, 5.045, 9.696], [6.342, 1.71, 7.605], [2.511, 9.424, 8.428], [1.383, 8.343, 5.918], [1.178, 8.82, 15.28], [2.467, 2.821, 7.365], [5.47, 8.047, 7.298], [5.261, 2.635, 6.788], [5.865, 1.78, 14.411], [9.355, 0.16, 6.554], [1.267, 4.969, 6.569], [10.402, 2.577, 6.479], [9.43, 6.233, 8.954], [3.481, 10.419, 5.769], [10.253, 1.352, 8.729], [1.748, 10.297, 9.567], [5.356, 6.469, 9.458], [2.72, 5.62, 6.248], [7.312, 1.392, 15.063], [0.65, 1.259, 11.213], [6.023, 1.847, 9.21], [3.426, 6.562, 14.021], [9.029, 3.565, 12.02], [7.583, 8.795, 5.969], [6.082, 9.27, 6.434], [2.506, 4.051, 10.986], [2.366, 1.014, 10.556], [9.3, 7.747, 9.501], [2.229, 6.995, 5.484], [10.168, 9.508, 12.864], [9.071, 9.065, 6.625], [2.196, 9.582, 5.199], [8.51, 7.236, 17.091], [1.453, 8.596, 7.524], [3.56, 4.339, 5.581], [7.916, 7.891, 10.371], [3.37, 10.364, 7.41], [8.779, 2.308, 11.0], [4.518, 7.212, 8.307], [3.714, 2.834, 6.268], [7.5, 8.734, 12.592], [9.374, 4.758, 10.942], [9.533, 10.182, 14.203], [5.404, 0.976, 10.432], [6.122, 5.859, 11.929], [9.766, 1.166, 10.336], [4.0, 4.739, 10.942], [3.457, 1.497, 5.338], [0.307, 9.768, 21.774], [3.812, 1.994, 21.982], [5.511, 3.65, 20.108], [5.633, 4.832, 15.215], [7.358, 2.069, 18.816], [7.31, 0.522, 23.363], [6.273, 6.21, 19.738], [7.306, 9.768, 21.776], [5.338, 0.302, 19.773], [0.479, 6.817, 18.458], [0.602, 1.471, 17.259], [5.558, 6.929, 23.794], [7.484, 3.947, 19.502], [3.81, 0.52, 23.362], [0.367, 1.999, 19.284], [7.291, 0.292, 19.564], [4.496, 5.355, 19.853], [2.058, 8.359, 22.259], [9.059, 3.112, 22.278], [9.057, 4.486, 23.748], [2.06, 1.672, 23.798], [7.914, 7.092, 19.042], [5.559, 8.359, 22.258], [0.213, 9.419, 19.617], [1.348, 2.015, 13.407], [10.301, 3.072, 16.183], [7.261, 8.752, 16.341], [3.595, 9.933, 19.536], [1.67, 10.427, 16.288], [7.308, 5.779, 23.373], [3.808, 5.779, 23.373], [4.272, 8.045, 19.341], [9.058, 6.928, 23.794], [5.557, 9.733, 23.726], [1.664, 3.268, 20.139], [2.056, 4.486, 23.747], [5.56, 3.111, 22.279], [1.365, 3.272, 15.043], [7.405, 4.836, 17.69], [0.317, 9.258, 17.603], [0.308, 5.778, 23.372], [1.372, 5.157, 10.464], [3.807, 4.519, 21.794], [0.309, 0.522, 23.362], [1.682, 0.485, 19.646], [9.786, 5.04, 15.628], [2.408, 5.77, 19.827], [0.308, 4.52, 21.792], [5.558, 4.487, 23.747], [7.309, 4.521, 21.792], [5.529, 7.767, 16.135], [0.309, 1.997, 21.983], [9.061, 9.731, 23.727], [2.057, 6.928, 23.792], [3.035, 9.745, 17.567], [3.809, 7.242, 21.977], [0.308, 7.242, 21.975], [9.059, 8.358, 22.259], [4.134, 5.694, 17.878], [8.183, 2.727, 15.634], [2.06, 3.111, 22.279], [9.06, 1.671, 23.8], [7.308, 7.242, 21.976], [7.311, 1.997, 21.984], [0.109, 3.814, 18.044], [9.039, 8.359, 20.161], [0.444, 5.016, 19.679], [5.562, 1.671, 23.801], [2.06, 9.734, 23.727], [8.966, 5.604, 19.773], [9.3, 3.171, 20.206], [3.804, 9.767, 21.774], [1.961, 8.499, 20.123], [9.448, 0.505, 19.642], [9.075, 9.045, 15.29], [7.847, 6.707, 12.705], [1.798, 8.002, 12.56], [0.116, 7.585, 16.477], [2.596, 7.211, 18.429], [8.251, 0.668, 13.906], [4.031, 7.347, 11.557], [7.578, 6.669, 14.594], [5.651, 3.775, 13.009], [7.016, 0.224, 16.139], [1.031, 5.252, 13.884], [4.139, 9.135, 13.451], [4.343, 0.586, 13.499], [7.681, 4.955, 15.761], [7.237, 9.127, 18.342], [2.164, 6.734, 16.461], [2.316, 3.729, 12.58], [4.345, 6.245, 15.872], [2.724, 0.926, 12.239], [0.144, 0.817, 14.706]]}, "structure_after_r2SCAN": {"cell_angstrom": [10.5, 10.5, 29.0], "elements": "Si O O O O Si O Si O O O O O O O O Si O O O O Si Si O Si Si Si Si O O O O O O O O O Si O O O Si Si O O O Si O Si Si Si Si O O Si O O O O O O O Si Si O O Si Si O Si O O O O O O O Hf O O O O O O Hf Hf Hf Hf Hf Hf Hf O O Hf Hf Hf Hf Hf Hf Hf Hf Hf Hf O O O O O Hf O O O Hf O O Hf O O O O O O O O O O O O O Hf O O Hf O O O O O Hf O O O O O O O O Zr O Zr Zr O O O Ca O Ca O Zr Zr O O O Zr O O", "tags": "0000011001100101111111111000100010000001101111100111010010010100111111102211121211121211122221211111122122122111212211122212221222112222111221121111111111111111111111", "positions_angstrom": [[9.438, 1.567, 7.335], [3.667, 6.087, 7.494], [10.252, 8.343, 5.714], [7.912, 2.169, 7.488], [0.241, 3.894, 8.616], [0.325, 8.125, 12.106], [5.354, 1.58, 11.828], [0.986, 3.529, 7.243], [6.335, 0.138, 7.249], [7.936, 4.258, 12.964], [2.503, 2.629, 10.103], [3.45, 8.221, 9.018], [4.907, 9.695, 5.358], [2.805, 0.815, 14.673], [9.073, 8.654, 8.214], [10.049, 6.856, 12.79], [3.409, 7.75, 12.807], [6.256, 10.006, 10.478], [10.266, 3.178, 13.035], [8.832, 10.346, 10.535], [3.91, 0.509, 9.97], [4.949, 6.062, 10.864], [7.612, 9.374, 11.045], [0.079, 8.038, 10.479], [10.407, 5.058, 9.687], [6.342, 1.71, 7.605], [2.511, 9.424, 8.428], [1.383, 8.343, 5.918], [1.102, 8.62, 14.963], [2.467, 2.821, 7.365], [5.47, 8.047, 7.298], [5.261, 2.635, 6.788], [5.826, 1.757, 14.307], [9.355, 0.16, 6.554], [1.267, 4.969, 6.569], [10.402, 2.577, 6.479], [9.43, 6.233, 8.954], [3.481, 10.419, 5.769], [10.253, 1.352, 8.729], [1.723, 10.286, 9.549], [5.415, 6.424, 9.369], [2.72, 5.62, 6.248], [7.271, 1.294, 14.903], [0.661, 1.278, 11.186], [6.024, 1.854, 9.2], [3.368, 6.443, 13.77], [9.079, 3.566, 12.033], [7.583, 8.795, 5.969], [6.082, 9.27, 6.434], [2.537, 4.024, 10.913], [2.384, 0.998, 10.493], [9.346, 7.745, 9.473], [2.229, 6.995, 5.484], [10.159, 9.493, 12.658], [9.071, 9.065, 6.625], [2.196, 9.582, 5.199], [8.371, 6.916, 16.688], [1.453, 8.596, 7.524], [3.56, 4.339, 5.581], [7.981, 7.873, 10.374], [3.37, 10.364, 7.41], [8.794, 2.343, 10.98], [4.518, 7.212, 8.307], [3.714, 2.834, 6.268], [7.45, 8.727, 12.526], [9.434, 4.784, 10.974], [9.472, 10.124, 13.988], [5.402, 0.904, 10.354], [6.24, 5.74, 11.754], [9.765, 1.179, 10.327], [4.034, 4.703, 10.863], [3.457, 1.497, 5.338], [0.15, 9.429, 21.396], [3.654, 1.655, 21.604], [5.347, 3.346, 19.723], [5.671, 4.735, 14.916], [7.202, 1.778, 18.427], [7.153, 0.182, 22.985], [6.1, 5.908, 19.419], [7.148, 9.428, 21.398], [5.221, -0.022, 19.409], [0.336, 6.651, 18.131], [0.512, 1.276, 16.964], [5.4, 6.589, 23.416], [7.327, 3.645, 19.15], [3.652, 0.181, 22.984], [0.229, 1.698, 18.965], [7.173, -0.008, 19.163], [4.322, 5.056, 19.507], [1.901, 8.02, 21.881], [8.902, 2.773, 21.9], [8.899, 4.147, 23.37], [1.902, 1.332, 23.42], [7.734, 6.758, 18.658], [5.401, 8.019, 21.88], [0.048, 9.067, 19.246], [1.391, 1.93, 13.304], [10.269, 2.906, 15.899], [7.172, 8.524, 15.939], [3.463, 9.63, 19.217], [1.56, 10.173, 16.049], [7.15, 5.439, 22.995], [3.65, 5.44, 22.995], [4.141, 7.741, 19.05], [8.9, 6.588, 23.416], [5.4, 9.394, 23.348], [1.531, 2.979, 19.788], [1.899, 4.147, 23.369], [5.402, 2.771, 21.901], [1.45, 3.161, 14.94], [7.29, 4.673, 17.405], [0.145, 9.05, 17.239], [0.15, 5.438, 22.994], [1.418, 5.154, 10.411], [3.649, 4.179, 21.416], [0.152, 0.182, 22.984], [1.544, 0.169, 19.276], [9.795, 4.965, 15.373], [2.252, 5.505, 19.462], [0.15, 4.18, 21.414], [5.401, 4.147, 23.369], [7.151, 4.181, 21.414], [5.411, 7.558, 15.879], [0.151, 1.657, 21.605], [8.904, 9.392, 23.349], [1.9, 6.588, 23.414], [2.871, 9.287, 17.265], [3.651, 6.903, 21.599], [0.15, 6.902, 21.597], [8.901, 8.018, 21.881], [3.977, 5.448, 17.532], [8.161, 2.591, 15.47], [1.903, 2.771, 21.901], [8.902, 1.331, 23.422], [7.151, 6.902, 21.598], [7.153, 1.657, 21.606], [-0.036, 3.599, 17.753], [8.876, 8.025, 19.787], [0.305, 4.774, 19.357], [5.404, 1.332, 23.423], [1.902, 9.394, 23.349], [8.826, 5.327, 19.446], [9.128, 2.85, 19.843], [3.646, 9.428, 21.396], [1.819, 8.197, 19.771], [9.307, 0.184, 19.288], [9.019, 8.955, 15.027], [7.922, 6.681, 12.494], [1.904, 8.095, 12.327], [-0.003, 7.347, 16.12], [2.468, 6.971, 18.057], [8.208, 0.631, 13.698], [4.184, 7.326, 11.46], [7.497, 6.726, 14.355], [5.71, 3.67, 12.835], [6.908, 0.02, 15.84], [1.186, 5.194, 13.868], [4.206, 9.039, 13.401], [4.356, 0.496, 13.452], [7.72, 4.968, 15.503], [7.159, 8.817, 17.949], [1.965, 6.433, 16.091], [2.342, 3.661, 12.487], [4.305, 6.017, 15.584], [2.77, 0.859, 12.149], [0.103, 0.729, 14.502]]}, "run_times": ["melt and quench of 2 cells with the learned potential PET-MAD, 64 runs (166 atoms): 1,982 to 6,646 s each on 4 vCPUs (AMD EPYC, Intel Xeon).", "r²SCAN relaxation, 126 runs (166 atoms): 110 to 870 s each on 16 vCPUs (AMD EPYC, Intel Xeon).", "HSE06 single point, 4 runs (166 atoms): 451 to 991 s each on 16 vCPUs (AMD EPYC, Intel Xeon)."]}